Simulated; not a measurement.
{"formula": "Na2PdH2F8", "space_group": "C2/m", "property": "relaxed structure and formation energy", "method": {"name": "r²SCAN", "program": "dft", "known_error": "On oxides and halides in our tests, it missed measured formation enthalpies by 0.07 eV per atom and volumes by 1% on average. Its competing phases and elements may have used any of our builds. Put on one zero, their energies agreed within 0.13 meV per atom in nine of ten, but about one magnetic run in fifty ended in another state."}, "notes": ["A learned potential took the relaxation's first steps, and DFT finished it. No distortion of lower symmetry was looked for, except any that an order of spins or orbitals brings, so the crystal may be unstable against one.", "The hull is built from a list of measured and predicted phases of these elements, in the same method. Most of those were relaxed by a learned potential and then loosely by DFT, which in a few left the potential's cell as it was.", "In our tests the cohesive energies of 22 transition metals missed by 0.4 eV per atom on average, and a compound carries its elements' errors in proportion.", "A label such as F1 counts that element's sites, in the structure's order.", "The formation energy is relative to bcc Na, fcc Pd (ferromagnetic in r²SCAN, unlike the real metal; the moments lower that metal by about 10 meV per Pd atom), H₂ molecules and F₂ molecules.", "Our list of phases has no other structure of this formula, so none was compared.", "In our tests on compounds of Rh, Ir, Pd, Pt or Au with oxygen or a halogen, the gap in r²SCAN was typically 30 to 50% narrower than HSE06's, which may itself be too wide."], "values": {"formation_energy_eV_per_atom": -2.077, "energy_above_hull_meV_per_atom": 0, "cohesive_energy_eV_per_atom": 3.46, "band_gap_eV": 2.53, "gap_is_direct": true, "least_direct_gap_eV": 2.53, "density_g_per_cm3": 3.48, "volume_Å3_per_atom": 11.24, "magnetic_order": "none", "dimensions_of_bonding": 3, "is_polar": false, "nearest_neighbours_Å": {"H–F": 0.96, "Pd–F": 1.92, "Na–F": 2.34}, "neighbours": {"Na": "8 F at 2.34 to 2.57 Å [NaF₈ square antiprism]", "Pd": "6 F at 1.92 Å [PdF₆ octahedron, angles 87 to 93°]", "H": "1 F at 0.96 Å, facing 1 F at 1.56 Å (F–H···F 163°)", "F1": "1 H at 1.56 Å (bonded to another atom), 1 Pd at 1.92 Å and 2 Na at 2.57 Å", "F2": "1 H at 0.96 Å and 2 Na at 2.34 Å (Na–F–Na 107°)", "F3": "1 Pd at 1.92 Å and 2 Na at 2.35 and 2.36 Å"}, "shortest_distances_of_other_pairs_Å": {"Na–Pd": 3.45, "Na–Na": 3.7}, "lowest_mixture_of_other_formulas": [{"formula": "Na2PdF6", "space_group": "P321", "share_of_atoms": 0.692, "formation_energy_eV_per_atom": -2.256, "structure_is_from": "the Materials Project"}, {"formula": "HF", "space_group": "Cmc2_1", "share_of_atoms": 0.308, "formation_energy_eV_per_atom": -1.647, "structure_is_from": "our own calculations"}], "energy_above_that_mixture_meV_per_atom": -8}, "structure": {"cell": {"a": 7.388, "b": 8.058, "c": 5.391, "beta": 114.4}, "sites": [["Na", "4g", 0, 0.2667, 0], ["Pd", "2c", 0, 0, 0.5], ["H", "4i", 0.3573, 0, 0.2867], ["F", "4i", 0.1423, 0, 0.2709], ["F", "4i", 0.4681, 0, 0.2383], ["F", "8j", 0.1644, 0.169, 0.7357]], "relaxed_in": "r²SCAN", "before_relaxation": {"source": "a guess, made by putting other elements into another crystal's structure, and relaxing or resizing it with learned potentials", "space_group": "C2/m", "cell": {"a": 7.352, "b": 8.085, "c": 5.393, "beta": 114.13}, "sites": [["Na", "4g", 0, 0.2679, 0], ["Pd", "2c", 0, 0, 0.5], ["H", "4i", 0.3617, 0, 0.2929], ["F", "4i", 0.1432, 0, 0.2702], ["F", "4i", 0.4718, 0, 0.2423], ["F", "8j", 0.165, 0.1692, 0.7346]]}}, "notes_on_the_results": {"notes": ["Through its 8 F, Na shares edges with 4 Na and 2 Pd, and corners with 2 Pd. Through its 6 F, Pd shares edges with 4 Na, and corners with 4 Na.", "The relaxed crystal is itself among the listed phases, one built by analogy with a form of Na₂CrH₂F₈.", "No moments survive from a start with parallel spins.", "The band gap is direct, at the zone-boundary point k = (1, 0, −0.5). The valence bands are as high at the zone-boundary point k = (0.5, 0.5, 0), to within 0.01 eV. Here k is in the reciprocal axes of the conventional cell."]}, "run_times": {"relaxation_and_ground_state": ["The learned potential PET-MAD, first guess at the structure, which DFT may not use (13 atoms): 15 s on 4 vCPUs (AMD EPYC).", "r²SCAN single point, 2 runs (13 atoms): 11 s (294 k-points) and 13 s (60 k-points, spin-polarised) on 4 vCPUs (Intel Xeon).", "r²SCAN relaxation (13 atoms, 60 k-points, 6 steps): 8 s on 4 vCPUs (AMD EPYC).", "r²SCAN single point with band energies (13 atoms, 60 k-points, bands at 127 k-points): 7 s on 16 vCPUs (Intel Xeon).", "r²SCAN single point with band energies (13 atoms, 60 k-points, bands at 35 k-points): 5 s on 4 vCPUs (AMD EPYC).", "Together these used 5.3 vCPU-minutes."]}}